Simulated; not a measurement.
{"formula": "Ni2PtAu", "space_group": "Pmmm", "property": "electric field gradients and quadrupole couplings", "method": {"name": "r²SCAN", "program": "our DFT code", "known_error": "These runs use our DFT code's usual PAW data, as the ground state did."}, "notes": ["The gradients are for atoms at rest. Vzz is the tensor's principal value of largest size. A coupling is the size of eQVzz/h, for the isotope's tabulated quadrupole moment Q (Stone, IAEA, INDC(NDS)-0833, 2021).", "Spin–orbit coupling is left out, which can move the gradients at and beside Pt and Au. In our tests it moved some heavy elements' by next to nothing, and Bi's in Bi₂Se₃ by over half.", "We haven't compared a gradient at Pt with measurement, so the known error doesn't cover it.", "The gradients are those of the magnetic state, whose order, uneven filling of the orbitals or slight distortion can give a site a gradient or an asymmetry that the structure's symmetry forbids. Where it makes a site's atoms differ, the largest is given. An NQR line leaves out the hyperfine field of that order, which would split it.", "The remaining notes are on the crystal's structure and ground state.", "r²SCAN can give a metal moments that are too large, or that the real one lacks, and can choose the wrong order."], "caution": "Some of these results are doubtful; see the notes after them.", "values": {"sites": {"Ni": {"Vzz_1e21_V_per_m2": -2.29, "asymmetry": 0.74, "isotope": "61Ni", "quadrupole_coupling_size_MHz": 8.95, "highest_NQR_line_MHz": 4.87}, "Pt": {"Vzz_1e21_V_per_m2": 5.88, "asymmetry": 0.68}, "Au": {"Vzz_1e21_V_per_m2": 11.5, "asymmetry": 0.89, "Vzz_axis": "along b", "isotope": "197Au", "quadrupole_coupling_size_MHz": 152, "highest_NQR_line_MHz": 85.5}}}, "structure": {"cell": {"a": 2.758, "b": 3.601, "c": 5.502}, "sites": [["Ni", "2q", 0, 0, 0.2324], ["Pt", "1f", 0.5, 0.5, 0], ["Au", "1h", 0.5, 0.5, 0.5]], "relaxed_in": "r²SCAN", "starting_structure": "a calculated one from the Alexandria database"}, "ground_state": {"method": "r²SCAN", "program": "our DFT code", "energy_above_hull_meV_per_atom": 80, "magnetic_order": "ferromagnetic"}, "notes_on_the_results": {"notes": ["By Löwdin's projections in our DFT code, Au's d orbitals hold 9.69 electrons, and dxy + dx²−y² − (dxz + dyz)/2 − dz² is −0.02, with z along the axis of Vzz. These counts move charge from anions to cations, so they compare only between sites with like neighbours, and to about 0.03 electron. A positive imbalance makes Vzz more positive, but uneven p orbitals, which aren't counted, often outweigh it.", "The gradient at Pt is what is left of large parts that cancel.", "The gradient at Au is less sure than the known error says. Those of linear gold(I) were 11 to 38% too small, and those of square-planar gold(III) up to 1.9 mm/s off, most of all where the measured one is near zero.", "The gradient at Ni is less sure than the known error says. In our repeats of gradients over 0.3 × 10²¹ V/m² that passed our other checks, our DFT code's and VASP's sizes differed by over a quarter at 17 of 48 sites of Ni, against 4% of the sites of most other elements.", "At Ni and Pt, a coarser mesh of k-points may change the gradient by up to a quarter, or by 0.04 × 10²¹ V/m² where it is small.", "Where the asymmetry is near 1, Vzz's sign and axis say little."]}, "run_times": {"this_property": ["Our DFT code, r²SCAN single point with electric field gradients (4 atoms, 17,864 k-points, spin-polarised): 3.3 min on 16 vCPUs (Intel Xeon).", "Our DFT code, r²SCAN single point with electric field gradients on a coarser k-mesh as a check (4 atoms, 7,106 k-points, spin-polarised): 51 s on 16 vCPUs (Intel Xeon).", "Our DFT code, r²SCAN single point (4 atoms, 3,900 k-points, spin-polarised): 56 s on 16 vCPUs (Intel Xeon).", "Together these used 82 vCPU-minutes."]}}